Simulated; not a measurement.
{"series": "Rh(cyclo[C(CHCH3)CHCHCHCH])(chd)* (chd is 1,3-cyclohexadiene, C6H8), on the clean faces of conductors", "what_changes": "the face", "about": "These values are gathered from the members' own records, and the series may have further members that aren't given here. A pair of members is compared in the methods that have both. The methods disagree on it if two put it in opposite orders, each by more than any stated margin, and it's otherwise too close to tell if one is within that margin. Signs are counted likewise. A percentage is null where the mean size is within the margin. Agreement between methods doesn't show that they're right.", "quantities": [{"quantity": "the energy of Rh(solid) + 13 CH4(g) → Rh(cyclo[C(CHCH3)CHCHCHCH])(chd)* + 18 H2(g), in eV", "methods_and_checks": ["Plane-wave PAW DFT. rev-vdW-DF2 made the structures and vibrations, from starts that learned potentials proposed, and r²SCAN+rVV10, optB88-vdW and RPBE are single points on those structures. optB88-vdW is close kin to rev-vdW-DF2, so their agreement shows little, and RPBE has no dispersion, so it binds large fragments too weakly. A star marks what is adsorbed. Each fragment is alone in its cell on a clean face, where a film that grows is crowded and rough. Energies are electronic, with no zero-point energy unless they say so. Against 9 binding energies of H, O and small molecules on Ru, Rh and Ir, derived from measurements, the mean absolute error was 0.33 eV (29% of the mean size) in rev-vdW-DF2, 0.49 (43%) in r²SCAN+rVV10, 0.33 (29%) in optB88-vdW and 0.29 (25%) in RPBE. In rev-vdW-DF2, all of them were too strong. RPBE's error is mostly that of NH₃ and two alkanes, which it binds too weakly or not at all. In rev-vdW-DF2, 7 differences between them of over 0.2 eV (0.61 on average) were 25% off, and 100% had the right sign. So rev-vdW-DF2 missed our pass mark (0.2 eV and 25%, with differences under 50% off and 85% right in sign). Trends between faces are barely tested. No measured case had a halogen, a precursor or a large ligand, or was on Mo or a compound. In all 26 whole reactions that were checked against tabulated enthalpies (of metal halides, carbonyls and RuO₄), all four methods put the way from the gaseous precursor to the film too far uphill, by a mean 1.6 to 1.9 eV a molecule (47% to 57% of the mean size). Their spread doesn't show this error, and how it's shared among the steps is unknown."], "members": [{"member": "Rh(100)", "note": "It has a ring that lies on the slab, and holds its Rh by only one carbon, so it's well on the way to splitting.", "rev-vdW-DF2": 9.2, "r²SCAN+rVV10": 10.12, "optB88-vdW": 9.3, "RPBE": 14.2}, {"member": "Rh(111)", "note": "It has a ring that lies on the slab, and holds its Rh by only one carbon, so it's well on the way to splitting.", "rev-vdW-DF2": 10.59, "r²SCAN+rVV10": 11.69, "optB88-vdW": 10.59, "RPBE": 15.51}, {"member": "Rh(211)", "note": "It has a ring that lies on the slab, and holds its Rh by only one carbon, so it's well on the way to splitting. In DFT 1 of its 5 starts didn't stay whole, and the lowest of those became Rh(chd)* + cyclo[C(CHCH3)CHCHCHCH]*, so this minimum may be a high and short-lived one, whose energy is no guide to how strongly the face binds it.", "rev-vdW-DF2": 9.29, "r²SCAN+rVV10": 10.35, "optB88-vdW": 9.33, "RPBE": 14.2}], "agreement": {"margin": 0.05, "all methods but RPBE": {"on_each_member's_sign": {"agree": 3, "disagree": 0}, "on_each_pair's_order": {"agree": 2, "disagree": 0, "too_close_to_tell": 1}}, "all methods": {"on_each_member's_sign": {"agree": 3, "disagree": 0}, "on_each_pair's_order": {"agree": 2, "disagree": 0, "too_close_to_tell": 1}}, "r²SCAN+rVV10 against rev-vdW-DF2": {"on_each_member's_sign": {"agree": 3, "disagree": 0}, "on_each_pair's_order": {"agree": 3, "disagree": 0}, "mean_difference": 1.03, "mean_absolute_difference_as_percent_of_the_mean_size": 10.6, "mean_absolute_difference_in_changes_between_members_as_percent_of_their_mean_size": 12.9}, "optB88-vdW against rev-vdW-DF2": {"on_each_member's_sign": {"agree": 3, "disagree": 0}, "on_each_pair's_order": {"agree": 2, "disagree": 0, "too_close_to_tell": 1}, "mean_difference": 0.0467, "mean_absolute_difference_as_percent_of_the_mean_size": 0.5, "mean_absolute_difference_in_changes_between_members_as_percent_of_their_mean_size": 7.2}, "RPBE against rev-vdW-DF2": {"on_each_member's_sign": {"agree": 3, "disagree": 0}, "on_each_pair's_order": {"agree": 2, "disagree": 0, "too_close_to_tell": 1}, "mean_difference": 4.94, "mean_absolute_difference_as_percent_of_the_mean_size": 51.0, "mean_absolute_difference_in_changes_between_members_as_percent_of_their_mean_size": 6.5}}}]}